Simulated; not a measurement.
{"formula": "HfGeS4", "space_group": "Cmc2_1", "property": "infrared spectrum", "method": {"name": "r²SCAN+rVV10, from the harmonic vibrations at Γ and the Born charges, with the response to a field in r²SCAN", "program": "dft", "known_error": "In our tests of r²SCAN on 200 measured infrared and Raman lines of 41 crystals, half of the frequencies were within 1.6% and nine in ten within 7%, soft ones worst, but no intensity was compared with a measurement."}, "notes": ["By symmetry, the optical modes are 6A2, seen in Raman spectra alone; and 11A1 + 5B1 + 11B2, seen in both Raman and infrared spectra.", "Only a few kinds of bond are examined in naming a mode's motion, so it may also stretch others.", "The lines are at their harmonic, transverse frequencies. Stability away from Γ wasn't calculated. Intensities are areas, averaged over directions and for a mole of the formula as it's written. A relative one has the largest as 100, and is null where symmetry forbids the line. Brackets give the direction of the field that is absorbed. Only the main shares of the kinetic energy are given.", "The values leave out spin–orbit coupling."], "caution": "The crystal's structure or ground state is in some doubt; see the notes after the results.", "structure": {"cell": {"a": 3.568, "b": 14.445, "c": 10.061}, "sites": [["Hf", "4a", 0, 0.1504, 0], ["Ge", "4a", 0, 0.2812, 0.2068], ["S", "4a", 0, 0.1166, 0.7383], ["S", "4a", 0, 0.2305, 0.4258], ["S", "4a", 0, 0.4076, 0.668], ["S", "4a", 0, 0.4793, 0.4879]], "relaxed_in": "r²SCAN+rVV10", "starting_structure": "a calculated one from the Open Quantum Materials Database"}, "values": {"infrared_active_lines": 27, "strongest_line_cm-1": 214, "its_intensity_km_per_mol": 488, "total_intensity_km_per_mol": 1407, "highest_polar_longitudinal_frequency_cm-1": 521, "lines": [{"frequency_cm-1": 49, "symmetry": "A1 (∥ c)", "relative_intensity": 0, "raman_active": true, "kinetic_energy": "S 44%, Ge 29%, Hf 26%"}, {"frequency_cm-1": 63, "symmetry": "A2", "relative_intensity": null, "raman_active": true, "kinetic_energy": "Hf 67%, S 32%"}, {"frequency_cm-1": 85, "symmetry": "B2 (∥ b)", "relative_intensity": 0, "raman_active": true, "kinetic_energy": "Hf 53%, S 44%"}, {"frequency_cm-1": 86, "symmetry": "A1 (∥ c)", "relative_intensity": 0, "raman_active": true, "kinetic_energy": "Hf 41%, S 35%, Ge 24%"}, {"frequency_cm-1": 98, "symmetry": "A2", "relative_intensity": null, "raman_active": true, "kinetic_energy": "Ge 73%, S 25%"}, {"frequency_cm-1": 115, "symmetry": "B1 (∥ a)", "relative_intensity": 0, "raman_active": true, "kinetic_energy": "Ge 59%, Hf 23%, S 18%"}, {"frequency_cm-1": 116, "symmetry": "B2 (∥ b)", "relative_intensity": 0, "raman_active": true, "kinetic_energy": "Ge 55%, S 29%, Hf 16%"}, {"frequency_cm-1": 143, "symmetry": "B2 (∥ b)", "relative_intensity": 0, "raman_active": true, "kinetic_energy": "S 66%, Hf 29%"}, {"frequency_cm-1": 146, "symmetry": "A1 (∥ c)", "relative_intensity": 2, "raman_active": true, "kinetic_energy": "S 69%, Ge 18%"}, {"frequency_cm-1": 156, "symmetry": "B1 (∥ a)", "relative_intensity": 5, "raman_active": true, "kinetic_energy": "S 99%"}, {"frequency_cm-1": 160, "symmetry": "A2", "relative_intensity": null, "raman_active": true, "kinetic_energy": "S 96%"}, {"frequency_cm-1": 168, "symmetry": "A1 (∥ c)", "relative_intensity": 2, "raman_active": true, "kinetic_energy": "Ge 44%, S 31%, Hf 25%"}, {"frequency_cm-1": 174, "symmetry": "B2 (∥ b)", "relative_intensity": 0, "raman_active": true, "kinetic_energy": "Ge 58%, S 37%"}, {"frequency_cm-1": 211, "symmetry": "A2", "relative_intensity": null, "raman_active": true, "kinetic_energy": "S 75%, Hf 24%"}, {"frequency_cm-1": 214, "symmetry": "B1 (∥ a)", "relative_intensity": 100, "raman_active": true, "kinetic_energy": "S 74%, Hf 24%"}, {"frequency_cm-1": 223, "symmetry": "A2", "relative_intensity": null, "raman_active": true, "kinetic_energy": "S 91%"}, {"frequency_cm-1": 223, "symmetry": "B1 (∥ a)", "relative_intensity": 0, "raman_active": true, "kinetic_energy": "S 94%"}, {"frequency_cm-1": 237, "symmetry": "A1 (∥ c)", "relative_intensity": 21, "raman_active": true, "kinetic_energy": "S 86%"}, {"frequency_cm-1": 251, "symmetry": "B2 (∥ b)", "relative_intensity": 0, "raman_active": true, "kinetic_energy": "S 93%"}, {"frequency_cm-1": 260, "symmetry": "B2 (∥ b)", "relative_intensity": 5, "raman_active": true, "kinetic_energy": "S 76%, Hf 24%"}, {"frequency_cm-1": 263, "symmetry": "A1 (∥ c)", "relative_intensity": 10, "raman_active": true, "kinetic_energy": "S 79%, Hf 21%"}, {"frequency_cm-1": 272, "symmetry": "A1 (∥ c)", "relative_intensity": 5, "raman_active": true, "kinetic_energy": "S 82%, Hf 17%"}, {"frequency_cm-1": 282, "symmetry": "B2 (∥ b)", "relative_intensity": 1, "raman_active": true, "kinetic_energy": "S 83%, Hf 15%"}, {"frequency_cm-1": 292, "symmetry": "A1 (∥ c)", "relative_intensity": 26, "raman_active": true, "kinetic_energy": "S 95%"}, {"frequency_cm-1": 293, "symmetry": "A2", "relative_intensity": null, "raman_active": true, "kinetic_energy": "S 81%, Ge 19%"}, {"frequency_cm-1": 293, "symmetry": "B1 (∥ a)", "relative_intensity": 55, "raman_active": true, "kinetic_energy": "S 81%, Ge 18%"}, {"frequency_cm-1": 297, "symmetry": "B2 (∥ b)", "relative_intensity": 4, "raman_active": true, "kinetic_energy": "S 93%"}, {"frequency_cm-1": 328, "symmetry": "A1 (∥ c)", "relative_intensity": 28, "raman_active": true, "kinetic_energy": "S 79%, Ge 20%"}, {"frequency_cm-1": 345, "symmetry": "B2 (∥ b)", "relative_intensity": 4, "raman_active": true, "kinetic_energy": "S 75%, Ge 23%"}, {"frequency_cm-1": 366, "symmetry": "A1 (∥ c)", "relative_intensity": 6, "raman_active": true, "kinetic_energy": "S 66%, Ge 33%"}, {"frequency_cm-1": 370, "symmetry": "B2 (∥ b)", "relative_intensity": 7, "raman_active": true, "kinetic_energy": "S 71%, Ge 28%"}, {"frequency_cm-1": 520, "symmetry": "A1 (∥ c)", "relative_intensity": 4, "raman_active": true, "kinetic_energy": "S 99%", "motion": "stretches S–S"}, {"frequency_cm-1": 520, "symmetry": "B2 (∥ b)", "relative_intensity": 2, "raman_active": true, "kinetic_energy": "S 99%", "motion": "stretches S–S"}]}, "ground_state": {"method": "r²SCAN+rVV10", "program": "dft", "energy_above_hull_meV_per_atom": 84, "magnetic_order": "none"}, "notes_on_the_results": {"notes": ["The Born charges, as means over directions and each element's atoms, are 3.19 for Hf, 2.28 for Ge and −1.37 for S. A line's dipole needn't follow from the mean Born charges, since their principal values run from 1.36 to 4.89 for Hf, from 1.22 to 3.14 for Ge and from −2.85 to −0.06 for S.", "The remaining notes are on the crystal's structure and ground state.", "At its size, the gap in r²SCAN+rVV10 is typically 20 to 40% too narrow, by our tests, and can be under half the real one."]}, "run_times": {"this_property": ["r²SCAN+rVV10 finite-difference Γ-point phonons with their ground state (12 atoms, 120 k-points): 2.9 min on 16 vCPUs (Intel Xeon).", "r²SCAN DFPT permittivity and Born charges with their ground state (12 atoms, 120 k-points, further k-points of its own for the field's response): 41 s on 16 vCPUs (AMD EPYC).", "Together these used 57 vCPU-minutes."]}}